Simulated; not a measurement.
{"formula": "Ba2MgGa2As4", "space_group": "C2/m", "property": "electric field gradients and quadrupole couplings", "method": {"name": "r²SCAN+rVV10", "program": "dft", "known_error": "In our tests on 74 crystals, 83 quadrupole couplings of various elements lay typically 10% from the measured ones, and within 25% four times in five, though small ones can be far off."}, "notes": ["The gradients are for atoms at rest. Vzz is the tensor's principal value of largest size. A coupling is the size of eQVzz/h, for the isotope's tabulated quadrupole moment Q (Stone, IAEA, INDC(NDS)-0833, 2021). A site's number counts its element's sites in the structure's order."], "caution": "The crystal's structure or ground state is in some doubt; see the notes after the results.", "values": {"sites": {"Ba": {"Vzz_1e21_V_per_m2": -3.48, "asymmetry": 0.71, "isotope": "137Ba", "quadrupole_coupling_size_MHz": 19.9, "highest_NQR_line_MHz": 10.7}, "Mg": {"Vzz_1e21_V_per_m2": 2.76, "asymmetry": 0.04, "isotope": "25Mg", "quadrupole_coupling_size_MHz": 13.3, "highest_NQR_line_MHz": 3.98}, "Ga": {"Vzz_1e21_V_per_m2": -5.3, "asymmetry": 0.79, "isotope": "69Ga", "quadrupole_coupling_size_MHz": 21.9, "highest_NQR_line_MHz": 12.0}, "As1": {"Vzz_1e21_V_per_m2": 5.35, "asymmetry": 0.39, "Vzz_axis": "along b", "isotope": "75As", "quadrupole_coupling_size_MHz": 40.2, "highest_NQR_line_MHz": 20.6}, "As2": {"Vzz_1e21_V_per_m2": 15.5, "asymmetry": 0.06, "Vzz_axis": "towards a neighbouring Ga", "isotope": "75As", "quadrupole_coupling_size_MHz": 116, "highest_NQR_line_MHz": 58.3}}}, "structure": {"cell": {"a": 15.852, "b": 4.05, "c": 7.523, "beta": 108.85}, "sites": [["Ba", "4i", 0.1227, 0, 0.5479], ["Mg", "2a", 0, 0, 0], ["Ga", "4i", 0.334, 0, 0.0171], ["As", "4i", 0.2132, 0, 0.1899], ["As", "4i", 0.4831, 0, 0.2358]], "relaxed_in": "r²SCAN+rVV10", "starting_structure": "a calculated one from the Alexandria database"}, "ground_state": {"method": "r²SCAN+rVV10", "program": "dft", "energy_above_hull_meV_per_atom": 64, "magnetic_order": "none"}, "notes_on_the_results": {"notes": ["By Löwdin's projections, As1's p orbital along the axis of Vzz holds 1.19 electrons, and the two across it 1.32 each on average; As2's p orbital along the axis of Vzz holds 1.17 electrons, and the two across it 1.49 each on average. These counts move charge from anions to cations, so they compare only between sites with like neighbours, and to about 0.03 electron. In our tests such counts followed large changes of a gradient, but not always those of about 10%.", "The remaining notes are on the crystal's structure and ground state.", "In r²SCAN+rVV10, a gap as narrow as this crystal's is often half the real one, or less."]}, "run_times": {"this_property": ["r²SCAN+rVV10 single point with electric field gradients (9 atoms, 160 k-points): 26 s on 4 vCPUs (AMD EPYC).", "r²SCAN+rVV10 single point (9 atoms, 160 k-points): 29 s on 4 vCPUs (AMD EPYC).", "Together these used 3.7 vCPU-minutes."]}}